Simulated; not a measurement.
{"formula": "MnPd6Al", "space_group": "P4/mmm", "property": "relaxed structure and formation energy", "method": {"name": "r²SCAN", "program": "dft", "known_error": "On magnetic metals in our tests, it missed measured formation enthalpies by 0.08 eV per atom and volumes by 2% on average. Its competing phases and elements may have used any of our builds. Put on one zero, their energies agreed within 0.13 meV per atom in nine of ten, but about one magnetic run in fifty ended in another state."}, "notes": ["A learned potential took the relaxation's first steps, and DFT finished it. No distortion of lower symmetry was looked for, except any that an order of spins or orbitals brings, so the crystal may be unstable against one.", "The hull is built from a list of measured and predicted phases of these elements, in the same method. Most of those were relaxed by a learned potential and then loosely by DFT, which in a few left the potential's cell as it was.", "In our tests the cohesive energies of 22 transition metals missed by 0.4 eV per atom on average, and a compound carries its elements' errors in proportion.", "The states at the Fermi level are averaged over about 0.1 eV.", "A label such as Pd1 counts that element's sites, in the structure's order.", "The formation energy is relative to antiferromagnetic δ-Mn (lower in r²SCAN than its usual form), fcc Pd (ferromagnetic in r²SCAN, unlike the real metal; the moments lower that metal by about 10 meV per Pd atom) and fcc Al.", "Our list of phases has no other structure of this formula, so none was compared.", "r²SCAN can give a metal moments that are too large, or that the real one lacks, and can choose the wrong order."], "structure": {"cell": {"a": 3.903, "c": 7.699}, "sites": [["Mn", "1a", 0, 0, 0], ["Pd", "1c", 0.5, 0.5, 0], ["Pd", "1d", 0.5, 0.5, 0.5], ["Pd", "4i", 0, 0.5, 0.2543], ["Al", "1b", 0, 0, 0.5]], "relaxed_in": "r²SCAN", "before_relaxation": {"source": "a calculated one from the Alexandria database", "space_group": "P4/mmm", "cell": {"a": 3.921, "c": 7.786}, "sites": [["Mn", "1a", 0, 0, 0], ["Pd", "1c", 0.5, 0.5, 0], ["Pd", "1d", 0.5, 0.5, 0.5], ["Pd", "4i", 0, 0.5, 0.2531], ["Al", "1b", 0, 0, 0.5]]}}, "values": {"formation_energy_eV_per_atom": -0.481, "energy_above_hull_meV_per_atom": 27, "cohesive_energy_eV_per_atom": 4.41, "band_gap_eV": 0.0, "states_at_fermi_level_per_eV_per_atom": 0.8, "unenhanced_sommerfeld_coefficient_mJ_per_K2_per_mol_of_atoms": 1.89, "density_g_per_cm3": 10.2, "volume_Å3_per_atom": 14.66, "magnetic_order": "ferromagnetic", "kind_of_order_is_decided_in_this_method": true, "net_moment_μB_per_formula_unit": 4.57, "dimensions_of_bonding": 3, "is_polar": false, "nearest_neighbours_Å": {"Pd–Al": 2.72, "Pd–Pd": 2.72, "Mn–Pd": 2.76}, "neighbours": {"Mn": "12 Pd at 2.76 Å [cuboctahedron]", "Pd1": "4 Mn at 2.76 Å and 8 Pd at 2.76 Å [cuboctahedron]", "Pd2": "8 Pd at 2.72 Å and 4 Al at 2.76 Å [cuboctahedron]", "Pd3": "8 Pd (2 at 2.72 and 6 at 2.76 Å), 2 Al at 2.72 Å and 2 Mn at 2.76 Å [cuboctahedron]", "Al": "12 Pd (8 at 2.72 and 4 at 2.76 Å) [cuboctahedron]"}, "shortest_distances_of_other_pairs_Å": {"Mn–Al": 3.85, "Mn–Mn": 3.9, "Al–Al": 3.9}, "lowest_mixture_of_other_formulas": [{"formula": "MnPd3", "space_group": "I4/mmm", "share_of_atoms": 0.5, "formation_energy_eV_per_atom": -0.364, "structure_is_from": "the Materials Project"}, {"formula": "Pd13Al5", "space_group": "C2/m", "share_of_atoms": 0.375, "formation_energy_eV_per_atom": -0.714, "structure_is_by_analogy": true}, {"formula": "Pd5Al", "space_group": "Pnma", "share_of_atoms": 0.125, "formation_energy_eV_per_atom": -0.463, "structure_is_from": "the Materials Project"}], "energy_above_that_mixture_meV_per_atom": 27}, "notes_on_the_results": {"notes": ["The relaxed crystal is itself among the listed phases, one from Alexandria."]}, "run_times": {"relaxation_and_ground_state": ["The learned potential PET-OMat, first guess at the structure, which DFT may not use (8 atoms): 10 s on 4 vCPUs (AMD EPYC).", "r²SCAN single point, 10 runs (spin-polarised): from 9 s (8 atoms, 72 k-points) to 35 s (16 atoms, 192 k-points, light settings) on 4 vCPUs (AMD EPYC), summing to 3.6 min.", "r²SCAN single point, 4 runs (spin-polarised): from 12 s (16 atoms, 192 k-points, light settings) to 38 s (32 atoms, 96 k-points, light settings) on 16 vCPUs (AMD EPYC), summing to 85 s.", "r²SCAN relaxation, 3 runs (spin-polarised): from 10 s (8 atoms, 300 k-points, 6 steps) to 33 s (16 atoms, 392 k-points, 5 steps) on 16 vCPUs (AMD EPYC), summing to 57 s.", "r²SCAN single point with band energies (8 atoms, 784 k-points, bands at 175 k-points, spin-polarised): 13 s on 16 vCPUs (AMD EPYC).", "Together these used 57 vCPU-minutes."]}}